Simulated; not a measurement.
{"formula": "Ca2LaTi2O7", "space_group": "I4/mmm", "property": "a calculation that gave no result", "of": {"calculation": "magnetocrystalline anisotropy", "settings": {"functional": "r2SCAN", "self-consistent": false}}, "method": {"name": "magnetocrystalline anisotropy, for the crystal as relaxed in r²SCAN+U (U = 1.4 eV on Ti)", "program": "dft"}, "notes": ["The remaining notes are on the crystal's structure and ground state.", "r²SCAN+U can choose the wrong magnetic order, or give one to a crystal that really has none."], "caution": "The crystal's structure or ground state is in some doubt; see the notes after the results.", "structure": {"cell": {"a": 3.911, "c": 19.509}, "sites": [["Ca", "4e", 0, 0, 0.1844], ["La", "2a", 0, 0, 0], ["Ti", "4e", 0, 0, 0.396], ["O", "2b", 0, 0, 0.5], ["O", "4e", 0, 0, 0.2985], ["O", "8g", 0, 0.5, 0.0968]], "relaxed_in": "r²SCAN+U (U = 1.4 eV on Ti)", "starting_structure": "a calculated one, made by putting other elements into a structure from the Materials Project or the Crystallography Open Database and relaxing it with the learned potential PET-OMat"}, "ground_state": {"method": "r²SCAN+U", "program": "dft", "energy_above_hull_meV_per_atom": 52, "magnetic_order": "antiferromagnetic"}, "notes_on_the_results": {"notes": ["The anisotropy is not settled, since the spins' response to spin–orbit coupling could not be solved.", "The remaining notes are on the crystal's structure and ground state.", "In its magnetic order, a distortion strains the crystal by up to 0.3%, which is averaged out in the structure that is given.", "The ground state's Fermi level lies about 0.9 eV above a gap of about 2.7 eV, with 2 electrons between them for every 24 atoms.", "The crystal comes out as a metal with its U, which suits insulators: a U favours moments, and an order of charges or orbitals that would open a gap can be missed."]}, "run_times": {"this_calculation": ["r²SCAN single point with force-theorem magnetic anisotropy, stopped by an error (24 atoms, 200 k-points, spin-polarised): 1.8 min on 16 vCPUs (AMD EPYC)."]}}